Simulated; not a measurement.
{"formula": "LaSc2MgCu4", "space_group": "R-3m", "property": "relaxed structure and formation energy", "method": {"name": "r²SCAN", "program": "dft", "known_error": "On alloys and other crystals with few anions or none in our tests, it missed measured formation enthalpies by 0.05 eV per atom and volumes by 1.5% on average. Its competing phases and elements may have used any of our builds. Put on one zero, their energies agreed within 0.13 meV per atom in nine of ten, but about one magnetic run in fifty ended in another state."}, "notes": ["A learned potential took the relaxation's first steps, and DFT finished it. No distortion of lower symmetry was looked for, except any that an order of spins or orbitals brings, so the crystal may be unstable against one.", "The hull is built from a list of measured and predicted phases of these elements, in the same method. Most of those were relaxed by a learned potential and then loosely by DFT, which in a few left the potential's cell as it was.", "In our tests the cohesive energies of 22 transition metals missed by 0.4 eV per atom on average, and a compound carries its elements' errors in proportion.", "The states at the Fermi level are averaged over about 0.1 eV.", "A label such as Cu1 counts that element's sites, in the structure's order.", "Our list of phases has no other structure of this formula, so none was compared."], "values": {"formation_energy_eV_per_atom": -0.141, "energy_above_hull_meV_per_atom": 86, "cohesive_energy_eV_per_atom": 3.8, "band_gap_eV": 0.0, "states_at_fermi_level_per_eV_per_atom": 0.65, "unenhanced_sommerfeld_coefficient_mJ_per_K2_per_mol_of_atoms": 1.52, "density_g_per_cm3": 5.52, "volume_Å3_per_atom": 19.08, "magnetic_order": "none", "dimensions_of_bonding": 3, "is_polar": false, "nearest_neighbours_Å": {"Mg–Cu": 2.51, "Sc–Cu": 2.69, "La–Cu": 3.07}, "neighbours": {"La": "8 Cu (2 at 3.07 and 6 at 3.15 Å) and 6 Sc at 3.65 Å", "Sc": "7 Cu (3 at 2.69, 3 at 2.75 and 1 at 2.89 Å), 3 Mg at 3.14 Å and 3 La at 3.65 Å", "Mg": "8 Cu (2 at 2.51 and 6 at 2.88 Å, the nearest two 180° apart) and 6 Sc at 3.14 Å", "Cu1": "4 Sc (3 at 2.69 and 1 at 2.89 Å), 3 Mg at 2.88 Å, 3 Cu at 2.95 Å and 1 La at 3.07 Å", "Cu2": "1 Mg at 2.51 Å, 3 Sc at 2.75 Å, 3 Cu at 2.95 Å and 3 La at 3.15 Å"}, "lowest_mixture_of_other_formulas": [{"formula": "ScCu", "space_group": "Pm-3m", "share_of_atoms": 0.464, "formation_energy_eV_per_atom": -0.27, "structure_is_from": "the Materials Project"}, {"formula": "LaCu2", "space_group": "P6/mmm", "share_of_atoms": 0.214, "formation_energy_eV_per_atom": -0.195, "structure_is_from": "the Materials Project"}, {"formula": "LaMg2Cu", "space_group": "Cmcm", "share_of_atoms": 0.214, "formation_energy_eV_per_atom": -0.171, "structure_is_from": "OQMD"}, {"formula": "ScMgCu4", "space_group": "F-43m", "share_of_atoms": 0.107, "formation_energy_eV_per_atom": -0.226, "structure_is_by_analogy": true}], "energy_above_that_mixture_meV_per_atom": 86}, "structure": {"cell": {"a": 4.556, "c": 25.467}, "sites": [["La", "3a", 0, 0, 0], ["Sc", "6c", 0, 0, 0.2342], ["Mg", "3b", 0, 0, 0.5], ["Cu", "6c", 0, 0, 0.1205], ["Cu", "6c", 0, 0, 0.4014]], "relaxed_in": "r²SCAN", "before_relaxation": {"source": "a calculated one from the Alexandria database", "space_group": "R-3m", "cell": {"a": 4.595, "c": 25.385}, "sites": [["La", "3a", 0, 0, 0], ["Sc", "6c", 0, 0, 0.2352], ["Mg", "3b", 0, 0, 0.5], ["Cu", "6c", 0, 0, 0.1208], ["Cu", "6c", 0, 0, 0.3998]]}}, "notes_on_the_results": {"notes": ["The formation energy is relative to double hcp La, hcp Sc (ferromagnetic in r²SCAN, unlike the real metal; the moments lower that metal by about 40 meV per Sc atom), hcp Mg and fcc Cu.", "No lower state came from starting with parallel or opposed spins."]}, "run_times": {"relaxation_and_ground_state": ["The learned potential PET-MAD, first guess at the structure, which DFT may not use (8 atoms): 11 s on 4 vCPUs (AMD EPYC).", "r²SCAN single point, 7 runs (8 atoms): from 9 s (64 k-points, spin-polarised) to 38 s (256 k-points, spin-polarised, light settings) on 4 vCPUs (Intel Xeon), summing to 2.0 min.", "r²SCAN single point, 4 runs (16 atoms, 128 k-points, spin-polarised, light settings): 10 to 34 s each on 16 vCPUs, summing to 81 s.", "r²SCAN relaxation (8 atoms, 256 k-points, 5 steps): 21 s on 4 vCPUs (Intel Xeon).", "r²SCAN single point with band energies (8 atoms, 338 k-points, bands at 156 k-points): 8 s on 16 vCPUs (AMD EPYC).", "Together these used 34 vCPU-minutes."]}}